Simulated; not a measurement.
{"material": "amorphous Al₄₅Ti₃₀Hf₂₅ oxide", "family": "amorphous high-κ oxides", "design": {"base": "Al", "second": "Hf", "second_percent": 25, "third": "Ti", "third_percent": 30, "fourth": null, "fourth_percent": 0, "nitrogen": 0}, "nominal_atomic_percent": {"Al": 16.22, "Hf": 9.01, "O": 63.96, "Ti": 10.81}, "method": "One cell of this glass, which learned potentials quenched from the melt and DFT then relaxed. One cell's values scatter about the glass's. Springs kept the hot anions from pairing. So fast a quench leaves more disorder than a real glass has, and the composition may really crystallise or unmix. VASP then calculated the cells in r²SCAN+rVV10 at one k-point, without spin. A cell counts as relaxed if no force is over 0.15 eV/Å. A learned potential proposes how the ions follow a strain or a field, and directions in which it slides are pinned. That can leave one cell's modulus a fifth too high. The moduli are Voigt's averages, an upper bound. Neighbours are counted within 1.32 times the cation's usual distance to its three nearest anions, and their means are over the cations. The mean bond length averages each kind of bond's median. The formation energy is from the elements' crystals and molecules, whose runs had their own cutoff and k-meshes, with no correction. The electrons' responses are plain r²SCAN's. The spectrum is of independent electrons on a finer mesh, with the empty bands raised by HSE06's shift. Tauc's line is fitted where α is 30,000 to 200,000 per cm, and no gap is given where it ends well below the cells' lowest transitions. The index is at 633 nm, from ε∞ in a finite field, with that spectrum's dispersion.", "check_against_measurements": {"summary": "Against measurements on dense films and bulk glasses of oxides and oxynitrides, this method's mean error, and its root-mean-square error in a change, were: density 1% low and 5% (45 cases); Young's modulus 18% low and 21% (29 cases); index 1% high and 3% (34 cases); dielectric constant κ 3% low and 37% (76 cases); Tauc gap 13% low and 23% (31 cases, and 1 with no value). Over amorphous materials of all sorts, they were 1% high and 2% for 50 bond lengths, and 1% high and 13% for 53 coordination numbers. No formation energy or thermal conductivity was compared.", "properties": {"density": {"bar": "met", "least_change_taken_as_resolved": "12%"}, "Young's modulus": {"bar": "missed, with an error in a change of 21% (23% among films), against a bar of 11% and 64% for predicting no change", "least_change_taken_as_resolved": "26%"}, "refractive index": {"bar": "missed, with an error in a change of 4.1% among films, against a bar of 3.5% and 19% for predicting no change", "least_change_taken_as_resolved": "7%"}, "dielectric constant κ": {"bar": "missed, with an error in a change of 37% (45% among films), against a bar of 15% and 90% for predicting no change", "least_change_taken_as_resolved": "57%"}, "Tauc gap": {"bar": "missed, with an error in a change of 23%, against a bar of 9% and 39% for predicting no change", "least_change_taken_as_resolved": "26%"}, "mean bond length": {"bar": "missed, with an error in a change of 2.7% among films, against a bar of 2% and 22% for predicting no change", "least_change_taken_as_resolved": "4%"}, "mean coordination number": {"bar": "missed, with an error in a change of 13% (15% among films), against a bar of 10% and 69% for predicting no change", "least_change_taken_as_resolved": "17%"}}}, "atoms_in_the_cell": {"Al": 16, "Hf": 9, "O": 64, "Ti": 11}, "density_g_per_cm3": 5.145, "youngs_modulus_gpa": 149.626, "mean_coordination": 5.333, "mean_bond_length_angstrom": 1.95, "formation_energy_ev_per_atom": -3.365, "bulk_modulus_gpa": 107.064, "shear_modulus_gpa": 59.044, "failures": [], "structure_from_the_learned_potential": {"cubic_cell_side_angstrom": 10.518, "positions_angstrom": {"Al": [[10.272, 10.415, 0.07], [9.364, 10.485, 5.845], [9.056, 4.303, 1.115], [2.732, 0.559, 9.27], [7.857, 1.046, 0.874], [6.752, 9.366, 6.44], [8.827, 9.579, 2.764], [1.091, 9.517, 3.945], [9.354, 7.471, 0.319], [1.956, 3.682, 6.626], [4.683, 0.82, 6.602], [6.842, 0.689, 4.057], [1.903, 5.706, 8.359], [3.729, 2.813, 0.804], [1.779, 0.416, 6.499], [6.449, 3.9, 0.896]], "Hf": [[5.614, 9.945, 9.181], [9.559, 6.533, 3.334], [4.366, 8.236, 3.895], [7.067, 2.723, 6.424], [4.125, 4.486, 3.648], [6.728, 6.106, 8.932], [3.852, 7.758, 0.175], [3.49, 8.126, 7.473], [1.818, 6.396, 4.905]], "O": [[6.251, 8.518, 4.907], [8.801, 4.583, 2.869], [8.763, 0.589, 9.921], [7.037, 2.489, 4.265], [4.392, 1.094, 8.436], [2.718, 7.125, 9.125], [7.881, 2.83, 0.991], [1.794, 0.344, 3.101], [8.162, 4.328, 5.804], [10.055, 2.845, 8.877], [1.679, 2.046, 7.026], [3.672, 2.607, 3.992], [1.113, 0.846, 10.076], [3.005, 4.116, 1.762], [8.401, 7.924, 1.871], [8.527, 8.986, 6.286], [0.619, 4.738, 7.275], [10.268, 6.346, 5.199], [5.127, 3.364, 10.419], [7.722, 6.329, 4.254], [0.544, 10.315, 5.42], [8.844, 1.598, 6.388], [5.328, 6.28, 0.192], [5.769, 4.504, 8.183], [2.361, 9.911, 7.827], [5.673, 4.93, 4.957], [8.494, 10.49, 4.25], [9.489, 0.196, 1.621], [9.969, 10.347, 7.799], [9.877, 7.202, 7.749], [7.291, 9.641, 8.196], [5.885, 4.217, 2.534], [10.014, 5.989, 1.011], [5.07, 10.457, 3.611], [2.036, 6.808, 6.867], [2.852, 2.432, 9.833], [4.051, 1.326, 1.703], [8.42, 5.125, 8.362], [6.166, 0.708, 0.138], [7.527, 5.279, 0.513], [7.977, 7.536, 9.751], [1.438, 4.816, 9.887], [3.474, 6.369, 3.568], [0.905, 5.701, 3.089], [7.302, 2.176, 8.32], [4.989, 2.611, 6.655], [2.31, 6.831, 1.093], [4.419, 7.211, 5.849], [5.065, 7.871, 8.821], [2.513, 4.517, 5.176], [10.264, 8.574, 3.322], [2.345, 8.424, 4.523], [7.068, 0.14, 2.299], [6.402, 0.61, 5.851], [5.9, 8.781, 0.55], [3.689, 9.802, 10.14], [3.887, 8.937, 2.027], [10.263, 8.743, 10.101], [0.121, 3.424, 1.012], [5.77, 7.223, 2.741], [3.298, 0.462, 5.518], [3.089, 4.327, 7.886], [6.981, 6.958, 7.077], [4.998, 9.601, 7.087]], "Ti": [[7.346, 4.357, 4.001], [6.623, 7.175, 1.242], [0.908, 2.942, 9.988], [5.194, 10.34, 1.607], [8.982, 1.503, 8.309], [6.29, 6.694, 5.477], [9.057, 8.758, 8.175], [4.52, 3.254, 8.433], [3.387, 0.948, 3.609], [9.476, 5.554, 6.991], [1.5, 5.332, 1.317]]}}, "structure_relaxed_by_dft": {"cubic_cell_side_angstrom": 10.502, "positions_angstrom": {"Al": [[10.276, 10.396, 0.081], [9.35, 10.471, 5.858], [9.053, 4.296, 1.108], [2.734, 0.562, 9.25], [7.867, 1.038, 0.877], [6.74, 9.308, 6.437], [8.808, 9.574, 2.764], [1.084, 9.514, 3.934], [9.339, 7.46, 0.318], [1.972, 3.679, 6.615], [4.68, 0.797, 6.582], [6.836, 0.685, 4.071], [1.89, 5.701, 8.356], [3.731, 2.818, 0.788], [1.784, 0.415, 6.477], [6.45, 3.886, 0.884]], "Hf": [[5.606, 9.919, 9.168], [9.528, 6.528, 3.335], [4.344, 8.235, 3.899], [7.049, 2.733, 6.418], [4.097, 4.484, 3.637], [6.693, 6.119, 8.918], [3.845, 7.756, 0.197], [3.472, 8.109, 7.468], [1.803, 6.393, 4.897]], "O": [[6.224, 8.49, 4.891], [8.783, 4.583, 2.856], [8.763, 0.567, 9.906], [7.02, 2.484, 4.268], [4.401, 1.081, 8.418], [2.734, 7.101, 9.122], [7.885, 2.821, 0.987], [1.787, 0.342, 3.069], [8.145, 4.337, 5.788], [10.027, 2.845, 8.874], [1.724, 2.04, 7.027], [3.649, 2.602, 3.998], [1.119, 0.848, 10.054], [3.008, 4.115, 1.758], [8.381, 7.919, 1.862], [8.519, 8.957, 6.279], [0.627, 4.715, 7.263], [10.231, 6.344, 5.2], [5.131, 3.365, 10.386], [7.678, 6.317, 4.223], [0.541, 10.329, 5.397], [8.818, 1.609, 6.381], [5.324, 6.263, 0.19], [5.784, 4.497, 8.123], [2.36, 9.9, 7.81], [5.648, 4.913, 4.945], [8.479, 10.461, 4.263], [9.488, 0.205, 1.626], [9.946, 10.34, 7.769], [9.872, 7.185, 7.741], [7.288, 9.625, 8.185], [5.874, 4.202, 2.522], [10.0, 5.98, 1.006], [5.087, 10.462, 3.609], [2.018, 6.802, 6.865], [2.855, 2.427, 9.809], [4.059, 1.339, 1.695], [8.4, 5.138, 8.329], [6.184, 0.689, 0.148], [7.52, 5.266, 0.493], [7.978, 7.532, 9.713], [1.439, 4.818, 9.884], [3.458, 6.37, 3.572], [0.891, 5.695, 3.091], [7.273, 2.166, 8.314], [4.965, 2.596, 6.626], [2.31, 6.84, 1.12], [4.397, 7.191, 5.847], [5.069, 7.847, 8.821], [2.515, 4.522, 5.167], [10.245, 8.562, 3.316], [2.328, 8.418, 4.527], [7.079, 0.146, 2.305], [6.393, 0.593, 5.859], [5.884, 8.755, 0.563], [3.684, 9.781, 10.116], [3.883, 8.967, 2.04], [10.258, 8.73, 10.097], [0.133, 3.415, 1.022], [5.717, 7.201, 2.732], [3.303, 0.423, 5.491], [3.099, 4.343, 7.872], [6.944, 7.004, 7.071], [4.99, 9.562, 7.082]], "Ti": [[7.318, 4.346, 3.969], [6.601, 7.151, 1.259], [0.904, 2.935, 9.974], [5.205, 10.338, 1.612], [8.954, 1.495, 8.301], [6.262, 6.661, 5.478], [9.043, 8.725, 8.169], [4.522, 3.25, 8.398], [3.378, 0.948, 3.585], [9.467, 5.533, 6.964], [1.498, 5.333, 1.32]]}}, "run_times": ["melt and quench on the learned potential PET-MAD-S 1.6 (with VASP's single points, to correct its pressure), 6 runs (97 to 100 atoms): 4,498 to 7,248 s each on 4 vCPUs (AMD EPYC, Intel Xeon).", "r²SCAN+rVV10 relaxation in VASP, 6 runs (97 to 100 atoms): 236 to 1,334 s each on 16 vCPUs (AMD EPYC, Intel Xeon).", "r²SCAN response to a field in VASP, 4 runs (97 to 100 atoms): 806 to 1,548 s each on 16 vCPUs (AMD EPYC, Intel Xeon).", "r²SCAN+rVV10 force constants in VASP, 4 runs (97 to 100 atoms): 746 to 793 s each on 16 vCPUs (AMD EPYC).", "r²SCAN+rVV10 elastic constants in VASP, 6 runs (97 to 100 atoms): 795 to 1,528 s each on 16 vCPUs (AMD EPYC, Intel Xeon).", "HSE06 levels in VASP, 4 runs (97 to 100 atoms): 131 to 229 s each on 16 vCPUs (AMD EPYC, Intel Xeon).", "r²SCAN optical spectrum in VASP, 4 runs (97 to 100 atoms): 413 to 1,721 s each on 16 vCPUs (AMD EPYC, Intel Xeon)."]}